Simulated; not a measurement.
{"formula": "Y2TiIr4Ge3", "space_group": "P-4m2", "property": "plasma frequency and Fermi velocity", "method": {"name": "r²SCAN", "program": "The DFT code and BoltzTraP2 26.3.1", "known_error": "In our tests on 28 metals, its plasma frequencies missed the measured ones by 13% in the median and were mostly too high, most of all in the magnets Fe and FeSn, at 1.7 and 2.6 times the measured."}, "notes": ["BoltzTraP2 interpolated the bands from 126 irreducible k-points. The sums over the Fermi surface are at 300 K, without spin–orbit coupling. The plasma frequency is Drude's, unscreened. All electrons are taken to have one mean free path λ, which isn't calculated. Correlations that make electrons heavier are left out."], "structure": {"cell": {"a": 4.082, "c": 10.714}, "sites": [["Y", "2g", 0, 0.5, 0.262], ["Ti", "1a", 0, 0, 0], ["Ir", "1c", 0.5, 0.5, 0.5], ["Ir", "1d", 0, 0, 0.5], ["Ir", "2g", 0, 0.5, 0.8576], ["Ge", "1b", 0.5, 0.5, 0], ["Ge", "2g", 0, 0.5, 0.6297]], "relaxed_in": "r²SCAN", "starting_structure": "a calculated one from the Alexandria database"}, "values": {"plasma_frequency_eV": 2.81, "rms_fermi_velocity_1e5_m_per_s": 3.32, "resistivity_times_mean_free_path_1e-16_ohm_m2": 22.0, "lowest_plasma_frequency_eV": 1.86, "highest_plasma_frequency_eV": 3.19, "resistivity_times_mean_free_path_along_best_axis_1e-16_ohm_m2": 17.4, "resistivity_times_mean_free_path_along_worst_axis_1e-16_ohm_m2": 46.5}, "ground_state": {"method": "r²SCAN", "program": "dft", "energy_above_hull_meV_per_atom": 35, "magnetic_order": "none"}, "notes_on_the_results": {"notes": ["The plasma frequency is 3.19 eV in the ab plane and 1.86 along c, with a root mean square of 2.81. On their own k-mesh, these sums have 0.49 states per eV and atom at the Fermi level.", "The resistivity times λ is 17.4 × 10⁻¹⁶ Ω m² in the ab plane and 46.5 along c, with a harmonic mean of 22.0."]}, "run_times": {"this_property": ["r²SCAN single point with band energies (10 atoms, 256 k-points, bands at 50 k-points): 25 s on 4 vCPUs (AMD EPYC).", "r²SCAN single point with band energies, 2 runs (10 atoms, 256 k-points): 12 s (bands at 126 k-points) and 27 s (bands at 320 k-points) on 16 vCPUs (AMD EPYC).", "BoltzTraP2, band interpolation and Boltzmann transport, 2 runs (10 atoms, 6 bands): 3 s (50 irreducible k-points) and 4 s (126 irreducible k-points) on 4 vCPUs (AMD EPYC).", "Together these used 13 vCPU-minutes."]}}